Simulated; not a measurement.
{"material": "amorphous Ti₈₈Bi₁₂ oxide", "nominal_atomic_percent": {"Bi": 4.08, "O": 65.99, "Ti": 29.93}, "how_its_cells_were_made": "The learned potential PET-MAD-S 1.6 cooled 6 melts of about 100 atoms (starting temperature 2900 to 3500 K) at 63 to 77 K/ps, with its pressure corrected to DFT's, to 45% of their starting temperature, and then to 300 K in a few ps. VASP, in r²SCAN+rVV10 without spin, then relaxed each glass's atoms and volume at 0 K. Springs kept the hot anions from pairing. So fast a quench leaves more disorder than a real glass has, and the composition may really crystallise or unmix.", "cell": "Number 5 of 6. One cell's values scatter about the glass's.", "atoms_in_the_cell": {"Bi": 4, "O": 66, "Ti": 30}, "structure": {"method": "A learned potential's quench, last relaxed in r²SCAN+rVV10 by our DFT code.", "cubic_cell_side_angstrom": 10.596, "positions_angstrom": {"Bi": [[6.49, 1.18, 1.81], [4.34, 1.88, 9.6], [8.53, 1.28, 5.4], [5.89, 4.63, 0.46]], "O": [[9.07, 5.98, 9.48], [9.69, 3.26, 9.33], [5.75, 5.89, 4.86], [2.88, 6.68, 8.63], [9.95, 7.85, 1.39], [2.81, 0.29, 0.07], [5.12, 5.62, 2.35], [1.74, 5.36, 10.46], [1.68, 7.94, 6.56], [2.08, 6.29, 2.16], [8.77, 3.27, 4.08], [1.03, 2.75, 0.46], [9.74, 0.59, 7.07], [9.12, 9.11, 5.56], [6.48, 6.53, 9.37], [5.56, 8.93, 8.82], [6.51, 10.3, 5.19], [3.01, 3.88, 2.04], [5.23, 5.58, 7.48], [3.68, 4.03, 4.34], [1.13, 9.87, 2.85], [8.33, 8.51, 9.02], [2.78, 9.57, 8.38], [6.84, 2.45, 6.32], [0.14, 10.44, 0.39], [7.37, 3.48, 1.62], [8.66, 0.84, 9.61], [7.4, 10.36, 7.66], [7.51, 6.25, 1.57], [8.05, 9.67, 0.77], [8.23, 7.07, 4.21], [9.89, 3.11, 6.65], [7.09, 7.86, 6.73], [2.73, 9.46, 4.6], [3.53, 1.62, 4.86], [0.41, 7.65, 4.01], [5.97, 0.55, 10.34], [2.02, 3.07, 7.76], [0.84, 1.1, 8.92], [1.36, 2.72, 5.36], [9.88, 4.87, 1.22], [0.18, 9.22, 8.3], [0.65, 5.47, 8.08], [4.93, 2.59, 1.08], [0.41, 3.82, 3.05], [2.24, 1.48, 2.76], [5.68, 2.15, 3.82], [4.41, 8.01, 6.71], [6.25, 3.2, 9.05], [10.3, 5.44, 5.36], [1.71, 0.38, 6.34], [2.95, 5.1, 6.57], [4.32, 7.03, 0.01], [7.91, 4.96, 7.44], [2.9, 8.55, 1.73], [3.8, 4.08, 9.57], [4.43, 0.43, 2.38], [4.55, 0.02, 6.67], [6.17, 8.23, 3.31], [1.35, 8.09, 10.05], [10.48, 1.04, 4.39], [9.38, 1.78, 1.52], [8.53, 9.96, 3.21], [3.24, 6.82, 4.37], [4.6, 2.84, 6.82], [9.69, 7.32, 7.2]], "Ti": [[1.0, 7.42, 8.09], [9.8, 7.2, 5.23], [7.83, 6.86, 8.2], [2.05, 8.12, 3.43], [0.66, 1.73, 7.15], [1.29, 4.22, 1.33], [6.27, 3.88, 7.43], [4.36, 6.3, 5.94], [7.4, 10.15, 9.68], [6.6, 6.54, 3.3], [1.55, 0.59, 4.33], [2.53, 7.03, 0.37], [9.08, 6.4, 0.69], [2.99, 3.34, 6.04], [9.1, 3.39, 2.23], [5.31, 1.46, 5.54], [4.83, 7.22, 8.84], [9.65, 9.6, 1.66], [10.14, 1.67, 10.32], [2.81, 10.44, 1.8], [3.5, 5.42, 3.11], [2.92, 9.48, 6.56], [9.16, 9.34, 7.44], [7.59, 9.0, 4.33], [2.46, 4.79, 8.63], [10.45, 3.77, 4.79], [1.44, 10.01, 9.56], [9.64, 4.48, 8.1], [3.86, 2.39, 3.06], [5.97, 9.36, 7.03]]}}, "density": {"method": "The volume that VASP's r²SCAN+rVV10 gave after the learned potential's quench.", "known_error": "It was 4% from the measured density (root mean square) in 45 oxide glasses and dense films.", "g_per_cm3": 4.64}, "thermal_conductivity": {"method": "Calculated by the harmonic theory of Allen and Feldman, in r²SCAN+rVV10 without spin, by our plane-wave PAW DFT code. That relaxed the cell's atoms again at its volume, to 0.003 eV/Å, and found its force constants by perturbation theory, at 500 eV and Γ. They were interpolated to 4×4×4 wavevectors, with the long-ranged forces of the Born charges. A mode's diffusivity sums its couplings to the others by the heat flux, and we gave that sum's delta function a Gaussian's standard deviation of 1.2 meV, which is four spacings of the lower half of the modes. The modes have Bose–Einstein statistics, and the structure is frozen at every temperature. Anharmonicity, the long free paths of sound waves, any electrons' heat and a film's interfaces are left out.", "known_error": "It usually reads low, and it failed its check on films. For about 55 bulk oxide glasses at room temperature, it gave a median 0.8 of the measured value, and 0.65 to 1.1 for eight in ten. About a quarter of those were measured as diffusivities, which we multiplied by our own heat capacities. For 19 oxide and nitride films the median was 0.8 too, but that range was 0.5 to 1.6, and it predicted the changes between one laboratory's films no better than assuming none. In–Zn and In–Ga–Zn oxides read 0.45 to 0.75, and no oxide of Hf or Zr could be checked. Other temperatures are nearly unchecked, and the cold values can be much lower still, as Si₃N₄'s was at 100 K.", "at_300_k_w_per_m_k": 1.09, "along_x_y_and_z_at_300_k_w_per_m_k": [1.02, 1.14, 1.12], "by_temperature_w_per_m_k": {"100 K": 0.479, "150 K": 0.714, "200 K": 0.886, "250 K": 1.01, "300 K": 1.09, "400 K": 1.2, "500 K": 1.27, "600 K": 1.3}}, "dielectric_response": {"method": "Perturbation theory in r²SCAN+rVV10 by our DFT code, on a shifted 2×2×2 mesh, with the ions' part from the harmonic modes at Γ. One soft mode can dominate that part in a cell.", "known_error": "These weren't themselves checked against measurements. In 356 oxide cells both constants were a median 2% above those of a method in VASP, whose static constant erred by about 25% against measured oxides. That one was 1.6 to 1.8 times too high for five of nine films with much La or Zr, and only 0.4 to 0.6 of the four highest measured constants, those of Nb₂O₅, SrTa₂O₆, LaLuO₃ and a bismuth borate.", "electronic_dielectric_constant": 5.62, "static_dielectric_constant": 35.8, "mean_born_charges_e": {"Bi": 4.88, "O": -2.69, "Ti": 5.27}}, "run_times": ["r²SCAN+rVV10 relaxation, perturbation theory with a field and Allen–Feldman sums in our DFT code (100 atoms): 541 s on 16 vCPUs (AMD EPYC)."]}